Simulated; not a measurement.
{"formula": "Ti5Au6Al", "space_group": "Immm", "property": "Bader charges", "method": {"name": "r²SCAN, with Bader's analysis of the density", "program": "our DFT code", "known_error": "In our tests on over 100 crystals, our DFT code's and VASP's mean charges of an element differed by 0.01 e in the median, and by about 0.3 e at most, in perchlorates, where our DFT code's match a calculation with all the electrons."}, "notes": ["Sites are numbered by element in the order of the structure's list, and are given only where an element's atoms differ by 0.05 e or more.", "A Bader charge is not an oxidation state: in a salt it's usually smaller, and in an alloy it also counts how the atoms share the space.", "Our own script averages the atoms' charges, and gives any maximum of the density on a bond between two like atoms of a non-metal or metalloid to those atoms.", "Electrons between the atoms, as in an electride, count as an atom's unless the density has a maximum there.", "The values leave out spin–orbit coupling.", "The remaining notes are on the crystal's structure and ground state.", "r²SCAN can give a metal moments that are too large, or that the real one lacks, and can choose the wrong order."], "caution": "The crystal's structure or ground state is in some doubt; see the notes after the results.", "structure": {"cell": {"a": 4.459, "b": 6.823, "c": 13.322}, "sites": [["Ti", "2a", 0, 0, 0], ["Ti", "4i", 0, 0, 0.3101], ["Ti", "4j", 0.5, 0, 0.1595], ["Au", "4h", 0, 0.2231, 0.5], ["Au", "8l", 0, 0.2762, 0.1557], ["Al", "2d", 0.5, 0, 0.5]], "relaxed_in": "r²SCAN", "starting_structure": "a calculated one from the Alexandria database"}, "values": {"mean_charges_e": {"Ti": 1.4, "Au": -1.5, "Al": 1.99}, "charges_of_unlike_sites_e": {"Ti1": 1.41, "Ti2": 1.45, "Ti3": 1.35, "Au1": -1.43, "Au2": -1.54}, "mean_basin_volumes_Å3": {"Ti": 11.0, "Au": 23.7, "Al": 5.8}}, "ground_state": {"method": "r²SCAN", "program": "our DFT code", "energy_above_hull_meV_per_atom": 49, "magnetic_order": "ferromagnetic", "kind_of_order_is_decided_in_this_method": false}, "notes_on_the_results": {"notes": ["The remaining notes are on the crystal's structure and ground state.", "The magnetic order is undecided, since the lowest states are too close to rank with confidence."]}, "run_times": {"this_property": ["Our DFT code, r²SCAN single point with Bader charges (12 atoms, 480 k-points, spin-polarised): 1.7 min on 16 vCPUs (Intel Xeon)."]}}